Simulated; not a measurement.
{"formula": "La2HfRh3As4", "space_group": "P-4m2", "property": "Bader charges", "method": {"name": "r²SCAN, with Bader's analysis of the density", "program": "our DFT code", "known_error": "In our tests on over 100 crystals, our DFT code's and VASP's mean charges of an element differed by 0.01 e in the median, and by about 0.3 e at most, in perchlorates, where our DFT code's match a calculation with all the electrons."}, "notes": ["Sites are numbered by element in the order of the structure's list, and are given only where an element's atoms differ by 0.05 e or more.", "A Bader charge is not an oxidation state: in a salt it's usually smaller, and in an alloy it also counts how the atoms share the space.", "Our own script averages the atoms' charges, and gives any maximum of the density on a bond between two like atoms of a non-metal or metalloid to those atoms.", "Electrons between the atoms, as in an electride, count as an atom's unless the density has a maximum there.", "The values leave out spin–orbit coupling."], "structure": {"cell": {"a": 4.34, "c": 10.442}, "sites": [["La", "2g", 0, 0.5, 0.2725], ["Hf", "1a", 0, 0, 0], ["Rh", "1b", 0.5, 0.5, 0], ["Rh", "2g", 0, 0.5, 0.6091], ["As", "1c", 0.5, 0.5, 0.5], ["As", "1d", 0, 0, 0.5], ["As", "2g", 0, 0.5, 0.8517]], "relaxed_in": "r²SCAN", "starting_structure": "a calculated one from the Alexandria database"}, "values": {"mean_charges_e": {"La": 1.57, "Hf": 1.55, "Rh": -0.67, "As": -0.67}, "charges_of_unlike_sites_e": {"Rh1": -0.81, "Rh2": -0.6, "As1": -0.25, "As2": -0.25, "As3": -1.09}, "mean_basin_volumes_Å3": {"La": 21.4, "Hf": 15.4, "Rh": 19.6, "As": 19.9}}, "ground_state": {"method": "r²SCAN", "program": "our DFT code", "energy_above_hull_meV_per_atom": 121, "magnetic_order": "none"}, "run_times": {"this_property": ["Our DFT code, r²SCAN single point with Bader charges (10 atoms, 432 k-points): 64 s on 4 vCPUs (Intel Xeon)."]}}